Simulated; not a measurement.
{"formula": "Co5Ni", "space_group": "P-62m", "property": "plasma frequency and Fermi velocity", "method": {"name": "r²SCAN", "program": "The DFT code and BoltzTraP2 26.3.1", "known_error": "In our tests on 28 metals, its plasma frequencies missed the measured ones by 13% in the median and were mostly too high, most of all in the magnets Fe and FeSn, at 1.7 and 2.6 times the measured."}, "notes": ["BoltzTraP2 interpolated the bands from 576 irreducible k-points. The sums over the Fermi surface are at 300 K, without spin–orbit coupling. The plasma frequency is Drude's, unscreened. All electrons are taken to have one mean free path λ, which isn't calculated. Correlations that make electrons heavier are left out.", "These are the figures of the magnetic order that is given, and can change much with that order.", "The remaining notes are on the crystal's structure and ground state.", "r²SCAN puts the magnetic metals Cr, Fe and Co too low in energy beside many of their compounds, so one that has been made can seem unstable, most of all where that element is among its competing phases.", "r²SCAN can give a metal moments that are too large, or that the real one lacks, and can choose the wrong order."], "values": {"plasma_frequency_eV": 6.33, "rms_fermi_velocity_1e5_m_per_s": 4.38, "resistivity_times_mean_free_path_1e-16_ohm_m2": 7.55, "lowest_plasma_frequency_eV": 6.06, "highest_plasma_frequency_eV": 6.47, "resistivity_times_mean_free_path_along_best_axis_1e-16_ohm_m2": 6.99, "resistivity_times_mean_free_path_along_worst_axis_1e-16_ohm_m2": 7.86, "spin_polarisation_of_current_percent": 61}, "structure": {"cell": {"a": 4.286, "c": 3.997}, "sites": [["Co", "2c", "1/3", "2/3", 0], ["Co", "3g", 0.3331, 0, 0.5], ["Ni", "1a", 0, 0, 0]], "relaxed_in": "r²SCAN", "starting_structure": "a calculated one from the Alexandria database"}, "ground_state": {"method": "r²SCAN", "program": "dft", "energy_above_hull_meV_per_atom": 23, "magnetic_order": "ferromagnetic"}, "notes_on_the_results": {"notes": ["The plasma frequency is 6.47 eV in the ab plane and 6.06 along c, with a root mean square of 6.33.", "The resistivity times λ is 7.86 × 10⁻¹⁶ Ω m² in the ab plane and 6.99 along c, with a harmonic mean of 7.55.", "The mean plasma frequency is 5.68 eV for the majority spin and 2.80 eV for the minority spin, which add in squares. In these sums the two spins have 0.13 and 0.72 states per eV and atom, with root-mean-square velocities of 10.2 and 2.10 × 10⁵ m/s. With one relaxation time, the current's spin polarisation is 61%, in favour of the majority spin."]}, "run_times": {"this_property": ["r²SCAN single point with band energies (6 atoms, 1,872 k-points, bands at 112 k-points, spin-polarised): 34 s on 4 vCPUs (AMD EPYC).", "r²SCAN single point with band energies, 5 runs (6 atoms, 1,872 k-points, spin-polarised): from 18 s to 19 s (both of those: bands at 320 k-points) on 16 vCPUs (AMD EPYC), summing to 93 s.", "BoltzTraP2, band interpolation and Boltzmann transport, 3 runs (6 atoms, 12 bands): from 29 s (576 irreducible k-points) to 39 s (112 irreducible k-points) on 4 vCPUs (AMD EPYC), summing to 99 s.", "Together these used 34 vCPU-minutes."]}}